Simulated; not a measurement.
{"formula": "YNiRh2", "space_group": "R-3m", "property": "optical response and colour of a metal", "method": {"name": "r²SCAN", "program": "dft", "known_error": "In our tests on 21 metals, its reflectance near 633 nm missed the measured one by 4 percentage points in the median, but by 19 to 28 in copper, TiN and AuAl₂, and in an earlier test by 38 in VN."}, "notes": ["The spectrum is that of independent particles, without local fields or spin–orbit coupling. The free electrons' damping isn't calculated, but taken as 0.1 eV. The transitions between bands are smeared by 0.1 eV, and their lifetimes, which would smooth peaks and dips, are left out.", "A reflectance is a flat surface's at normal incidence, and the colour is that of its mirror reflection in daylight. They and ε are means over polarisations. The film is free-standing and has that mean ε, and the sunlight is AM1.5G. The sphere is far smaller than the wavelength, and a value for a range is a mean over photon energy.", "The lowest plasmon is taken as the first energy at which ε₁ rises through zero with an ε₂ under 2, or under 5 if that zero is sharp. The strongest peak of energy loss can lie far higher. Over 8 eV ε₁ often grazes zero, so the plasmon can be many eV wide, and another zero could have counted. Its energy hasn't been tested against measurement."], "structure": {"cell": {"a": 5.231, "c": 24.488}, "sites": [["Y", "3a", 0, 0, 0], ["Y", "6c", 0, 0, 0.1403], ["Ni", "3b", 0, 0, 0.5], ["Ni", "6c", 0, 0, 0.3329], ["Rh", "18h", 0.1664, 0.8336, 0.2517]], "relaxed_in": "r²SCAN", "starting_structure": "a calculated one from the Alexandria database"}, "values": {"unscreened_plasma_energy_of_free_electrons_eV": 3.31, "least_unscreened_plasma_energy_over_polarisations_eV": 2.93, "polarisation_of_plasmon_and_onset": "across c", "lowest_plasmon_eV": 9.66, "interband_onset_eV": null, "reflectance_percent": {"450 nm": 61, "550 nm": 63, "633 nm": 70, "650 nm": 70}, "permittivity_at_633_nm": {"ε1": -14, "ε2": 26}, "interband_ε2": {"0.5 eV": 95, "0.75 eV": 80, "1 eV": 67, "1.25 eV": 53, "1.5 eV": 39, "2 eV": 24, "3 eV": 16, "5 eV": 6.4}, "plasmonic_quality_−ε1/ε2_at_633_nm": 0.55, "colour_CIELAB": {"L*": 84, "a*": 4, "b*": 4, "C*": 5}, "sunlight_absorbed_by_an_opaque_piece_percent": 32, "daylight_through_a_10_nm_film_percent": 20, "width_of_hyperbolic_range_eV": 0.0, "absorption_of_a_small_sphere_in_water_um2_per_um3": {"400 to 700 nm": 13, "700 to 1350 nm": 3.1}, "mean_interband_ε2_from_800_to_2500_nm": 66}, "ground_state": {"method": "r²SCAN", "program": "dft", "energy_above_hull_meV_per_atom": 21, "magnetic_order": "none"}, "notes_on_the_results": {"notes": ["The free electrons' plasma energy is 3.31 eV (3.5 across c and 2.9 along c). The plasmon is given for light polarised across c, where the crystal conducts best. With the transitions between bands, the lowest plasmon lies at 9.66 eV, where that polarisation's ε₁ rises through zero and ε₂, with the free electrons' part, is 1.5.", "For light polarised across c, the ε₂ of the transitions between bands is already over 1 at 0.3 eV, the lowest energy that is looked at, so no onset is given. A clear window, in which it stays under 1 just above the plasmon, is looked for only where the plasmon lies under 5 eV.", "At 633 nm, depending on the polarisation, it reflects 69% across c and 72% along c, a contrast of 4 points by the unrounded values.", "The absorption of a small sphere of it in water has no strong, clear peak between 0.5 and 5 eV, but rises to 82 μm² per μm³ by 5 eV. The sphere's plasmon needs ε₁ near −3.5 and a small ε₂.", "From 0.39 eV to 1.09 eV, ε₁ is negative for one polarisation and positive for another. But to count as hyperbolic it has to be larger in size than ε₂ in both, and no such range is 0.05 eV wide. Within that stretch it comes nearest at 0.88 eV, where ε is −13 + 68i across c and 20 + 79i along c."]}, "run_times": {"this_property": ["r²SCAN single point with independent-particle optics (12 atoms, 338 k-points, 169-point k-mesh for the optics, 215 bands, k·p interpolation between the k-points): 2.6 min on 4 vCPUs (AMD EPYC)."]}}